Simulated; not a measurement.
{"formula": "Mg2SeS", "space_group": "P3m1", "property": "self-trapping of a carrier as a small polaron", "of": {"carrier": "electron"}, "method": {"name": "r²SCAN supercell at one k-point, searched from several distortions in PBEsol, with the carrier's self-interaction avoided by taking its energy from an orbital of the distorted, neutral cell and its forces from a run with a twentieth of it", "program": "VASP 6.6.1, with our DFT code for the permittivities", "known_error": "In 34 cases in oxides and halides, of which only three were free holes, it agreed with measurement on whether a carrier traps itself."}, "notes": ["A starting distortion around a single atom was calculated for Mg, and for no other element.", "The remaining notes are on the crystal's structure and ground state.", "The gap in r²SCAN is typically 20 to 30% too narrow, by our tests."], "structure": {"cell": {"a": 4.123, "c": 6.64}, "sites": [["Mg", "1a", 0, 0, 0], ["Mg", "1b", "1/3", "2/3", 0.4769], ["Se", "1a", 0, 0, 0.6111], ["S", "1b", "1/3", "2/3", 0.1073]], "relaxed_in": "r²SCAN", "starting_structure": "a calculated one from the Open Quantum Materials Database"}, "values": {"trapping_energy_eV": 0.0}, "ground_state": {"method": "r²SCAN", "program": "our DFT code", "energy_above_hull_meV_per_atom": 21, "magnetic_order": "none"}, "notes_on_the_results": {"notes": ["The supercell has 48 atoms, and its images lie 10.6 Å apart. In that cell, at one mean-value k-point, away from Γ, VASP relaxed three starting distortions with PBEsol, in which none bound the electron, and then the likeliest of them with r²SCAN. In r²SCAN, at that k-point, the undistorted cell's lowest empty orbital is 43% on S, 30% on Mg and 27% on Se, counting only what lies within spheres about the atoms, which would miss much of it if it is s-like.", "No self-trapped electron was found. From the likeliest starting structure it spread too far to count as localised in both functionals, even when the forces that it exerts on the atoms were artificially increased. So the trapping energy is given as 0. A large polaron, wider than the cell, isn't ruled out."]}, "run_times": {"this_property": ["Our DFT code, r²SCAN single point (4 atoms, 144 k-points): 3 s on 4 vCPUs (AMD EPYC).", "Our DFT code, r²SCAN DFPT Γ-point phonons, permittivity and Born charges with their ground state (4 atoms, 144 k-points, further k-points of its own for the field's response): 18 s on 4 vCPUs (AMD EPYC)."]}}